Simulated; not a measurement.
{"formula": "Cd2AuPuO6", "space_group": "C2/m", "property": "magnetic ground state among collinear orders", "method": {"name": "r²SCAN", "program": "dft", "known_error": "On compounds of Ce, Yb and the actinides in our tests, it told rightly whether a magnet has a net moment or is an antiferromagnet in 29 of 41, and gave moments to 30 of 43 that have no magnetic order."}, "notes": ["The moments are spins alone, and a site's is that within a sphere whose radius is about 0.4 of its atom's shortest bond.", "A label such as O1 counts that element's sites, in the structure's order.", "The values with spin–orbit coupling rest on a further run, with no atom moved and the spins started along c. All the others leave it out. A small change in an actinide's spin doesn't show that the coupling matters little.", "A partly filled 5f shell has several states in r²SCAN, and a calculation can end in one that is up to 0.1 eV per atom above the lowest, with another gap and another ranking of the magnetic orders.", "The moments on plutonium are the spins alone, without the orbital moment, which opposes the spin and is usually as large or larger. The real moments on plutonium, and their order, may be quite different, or they may vanish.", "r²SCAN puts the filled 5f levels of plutonium too high and the empty ones too low, so the real gap may be much wider than r²SCAN's, as it was by 1.5 to 2 eV in our tests of three dioxides."], "caution": "Some of these results are doubtful; see the notes after them.", "structure": {"cell": {"a": 10.842, "b": 5.662, "c": 5.324, "beta": 114.98}, "sites": [["Cd", "4i", 0.2558, 0, 0.8276], ["Au", "2a", 0, 0, 0], ["Pu", "2d", 0, 0.5, 0.5], ["O", "4i", 0.3255, 0, 0.4982], ["O", "8j", 0.0947, 0.236, 0.8651]], "relaxed_in": "r²SCAN", "starting_structure": "a calculated one from the Alexandria database"}, "values": {"magnetic_order": "ferromagnetic", "kind_of_order_is_decided_in_this_method": false, "net_moment_μB_per_formula_unit": 3.0, "magnetisation_T": 0.24, "site_moments_μB": {"Pu": 2.59, "O1": -0.14}, "with_spin_orbit": {"sizes_of_spin_moments_μB": {"Pu": 2.43}, "net_spin_moment_μB_per_formula_unit": 2.86}, "without_it_on_the_same_k_points": {"sizes_of_spin_moments_μB": {"Pu": 2.59}, "net_spin_moment_μB_per_formula_unit": 3.0}, "list_of_orders": [{"order": "parallel spins", "energy_meV_per_magnetic_atom": 0}, {"order": "spins opposed in none of the Pu–Pu pairs at 5.32 Å, all at 5.66 Å and half at 6.12 Å", "energy_meV_per_magnetic_atom": 0.2}, {"order": "spins opposed in none of the Pu–Pu pairs at 5.32 Å, none at 5.66 Å and all at 6.12 Å", "energy_meV_per_magnetic_atom": 0.8}, {"order": "spins opposed in half of the Pu–Pu pairs at 5.32 Å, none at 5.66 Å and all at 6.12 Å", "energy_meV_per_magnetic_atom": 0.8}, {"order": "spins opposed in all of the Pu–Pu pairs at 5.32 Å, all at 5.66 Å and half at 6.12 Å", "energy_meV_per_magnetic_atom": 0.9}]}, "ground_state": {"method": "r²SCAN", "program": "dft", "energy_above_hull_meV_per_atom": 23}, "notes_on_the_results": {"notes": ["By their coarse meshes of k-points, the list's energies can be several meV off.", "The magnetic order is undecided, since the lowest states are too close to rank with confidence. One of them has opposed spins and no net moment, and the values are for another.", "This is the lowest state found from eight collinear starts. The list's distances and energies, per Pu, are from rougher runs with fewer k-points, on the structure relaxed from parallel spins. With the full k-points, and relaxed only where that promised a gain, the best other state lies 0.3 meV per Pu higher. The gap depends on the order: in r²SCAN and on the same k-points, another state, with opposed spins and no net moment, has a gap that is 0.23 eV wider. In the rougher runs, an opposed order at +1.4 meV per Pu has a gap in r²SCAN that is 0.32 eV wider than parallel spins'. The list leaves out further states, from +1.0 up."]}}